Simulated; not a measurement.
{"formula": "FePdAgAu", "space_group": "P4mm", "property": "magnetocrystalline anisotropy and orbital moments", "method": {"name": "r²SCAN with spin–orbit coupling, in the projected form, by second variation, summed by tetrahedra", "program": "dft", "known_error": "On 20 ferromagnetic metals in our tests, given their measured structures and orders, it had the measured easy direction for 16 and the anisotropy constant within a factor of two for 10, but another order can reverse its sign. r²SCAN has no unique form for spins that can tilt. On 60 random magnets with small cells, in the DFT code but with smearing, older PAW data and coarser k-meshes, the spin–orbit part in its multicollinear form, which we trust less, differed from the projected form's by a median of 21%, and had the other sign for 6. In the projected form, second variation came within 10% of self-consistent runs for 56 of the 58 of those that had both."}, "notes": ["With so heavy an element, second variation can be a third off a self-consistent result.", "The anisotropy is for 0 K, and includes the dipolar energy. We haven't tested the orbital moments against measurements.", "The remaining notes are on the crystal's structure and ground state.", "r²SCAN puts the magnetic metals Cr, Fe and Co too low in energy beside many of their compounds, so one that has been made can seem unstable, most of all where that element is among its competing phases.", "r²SCAN can give a metal moments that are too large, or that the real one lacks, and can choose the wrong order."], "structure": {"cell": {"a": 2.824, "c": 7.806}, "sites": [["Fe", "1a", 0, 0, 0], ["Pd", "1b", 0.5, 0.5, 0.2182], ["Ag", "1a", 0, 0, 0.4812], ["Au", "1b", 0.5, 0.5, 0.759]], "relaxed_in": "r²SCAN", "starting_structure": "a calculated one from the Alexandria database"}, "values": {"anisotropy_constant_MJ_per_m3": -1.2, "anisotropy_energy_meV_per_magnetic_atom": -0.46, "easy_plane_at_right_angles_to": "c", "direction_is_clear_of_the_k_point_error": true, "field_that_turns_it_out_of_the_plane_T": 4.6, "spin_magnetisation_T": 0.65, "orbital_moments_μB": {"spins along c": {"Fe": 0.053, "Pd": 0.027, "Au": 0.019}, "spins along a": {"Fe": 0.025, "Pd": 0.035, "Au": 0.027}}}, "ground_state": {"method": "r²SCAN", "program": "dft", "energy_above_hull_meV_per_atom": 60, "magnetic_order": "ferromagnetic"}, "notes_on_the_results": {"notes": ["Spin–orbit coupling is added to the collinear state by second variation. In r²SCAN the spin moments within atomic spheres are Fe 3.30, Pd 0.27, Au 0.03 μB.", "The spins lie in the plane at right angles to c. Along c they cost 0.46 meV per magnetic atom more, so K = −1.20 MJ/m³, to within about 0.13 from the k-points and how they are summed.", "In meV per magnetic atom, the energy along a less that along c is made of −0.324 from spin–orbit coupling in second variation with smearing, −0.034 from removing the smearing and −0.106 from the dipolar fields between the atoms (without a sample's shape). Half the change in each element's spin–orbit energy is Fe +0.294, Pd −0.387, Ag +0.009, Au −0.229. That splits what two elements cause together equally between them, and would add up to the first part if second order were exact.", "Orbital moments are means over a site's atoms, projected on orthogonalised (Löwdin) atomic orbitals, in second variation, and positive where parallel to the atom's spin.", "As a magnet it has no easy axis, and so no magnetic hardness.", "The dipolar part is summed over the spin density of the run without spin–orbit coupling. It leaves out each atom's field on itself, taking an atom to be all the points that lie nearest to it. With touching spheres as the atoms, it would be −0.104 meV per magnetic atom, in place of −0.106.", "In its projected form, r²SCAN sees the spin density only along the direction that is being tested, so a tilt of the spins away from that direction has no exchange field.", "The finest k-mesh has 22,815 points. The directions' energies are summed on it by tetrahedra, which have no smearing but converge more slowly with the k-mesh. The density, the spin and orbital moments and the elements' shares have a Gaussian smearing of 0.1 eV. The PAW data and the cutoff, of 561 eV, are the defaults of the DFT code."]}, "run_times": {"this_property": ["r²SCAN single point (4 atoms, 845 k-points, spin-polarised): 16 s on 4 vCPUs (Intel Xeon).", "NumPy and SciPy, dipolar sum over the spin density: 1 s on 4 vCPUs (Intel Xeon).", "r²SCAN single point with force-theorem magnetic anisotropy, continued from the converged state, 2 runs (4 atoms, 845 k-points, spin-polarised): 2.4 min (6,760-point k-mesh for the non-self-consistent bands) and 4.7 min (22,815-point k-mesh for the non-self-consistent bands) on 4 vCPUs (Intel Xeon).", "Together these used 30 vCPU-minutes."]}}